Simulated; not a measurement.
{"formula": "Sc2MgBi", "space_group": "P4/mmm", "property": "electric field gradients and quadrupole couplings", "method": {"name": "r²SCAN", "program": "dft", "known_error": "In our tests on 74 crystals, none a known magnet or with a U, 83 quadrupole couplings lay typically 10% from the measured ones, but small ones can be far off, and in four salts with nearly degenerate d orbitals Fe's Mössbauer splittings were mostly 1.6 to 3 times too large."}, "notes": ["The gradients are for atoms at rest. Vzz is the tensor's principal value of largest size. A coupling is the size of eQVzz/h, for the isotope's tabulated quadrupole moment Q (Stone, IAEA, INDC(NDS)-0833, 2021, and for Bi arXiv:2503.19488). The gradients are calculated with harder PAW data than usual, which can change the gradients at elements other than Bi by about a tenth.", "Spin–orbit coupling is left out, which can move the gradients at and beside Bi. In our tests it moved some heavy elements' by next to nothing, and Bi's in Bi₂Se₃ by over half.", "The gradients are those of the magnetic state, whose order, uneven filling of the orbitals or slight distortion can give a site a gradient or an asymmetry that the structure's symmetry forbids. Where it makes a site's atoms differ, the largest is given. An NQR line leaves out the hyperfine field of that order, which would split it.", "The remaining notes are on the crystal's structure and ground state.", "r²SCAN can give a metal moments that are too large, or that the real one lacks, and can choose the wrong order."], "caution": "Some of these results are doubtful; see the notes after them.", "values": {"sites": {"Sc": {"Vzz_1e21_V_per_m2": -1.8, "asymmetry": 0.0, "isotope": "45Sc", "quadrupole_coupling_size_MHz": 9.55, "highest_NQR_line_MHz": 2.05}, "Mg": {"Vzz_1e21_V_per_m2": 1.66, "asymmetry": 0.0, "isotope": "25Mg", "quadrupole_coupling_size_MHz": 8.01, "highest_NQR_line_MHz": 2.4}, "Bi": {"Vzz_1e21_V_per_m2": 28.0, "asymmetry": 0.0, "Vzz_axis": "along c (towards a neighbouring Mg)", "isotope": "209Bi", "quadrupole_coupling_size_MHz": 286, "highest_NQR_line_MHz": 47.7}}}, "structure": {"cell": {"a": 3.88, "c": 6.32}, "sites": [["Sc", "2g", 0, 0, 0.2594], ["Mg", "1c", 0.5, 0.5, 0], ["Bi", "1d", 0.5, 0.5, 0.5]], "relaxed_in": "r²SCAN", "starting_structure": "a calculated one from the Alexandria database"}, "ground_state": {"method": "r²SCAN", "program": "dft", "energy_above_hull_meV_per_atom": 89, "magnetic_order": "antiferromagnetic"}, "notes_on_the_results": {"notes": ["By Löwdin's projections, Bi's p orbital along the axis of Vzz holds 1.40 electrons, and the two across it 1.38 each on average. These counts move charge from anions to cations, so they compare only between sites with like neighbours, and to about 0.03 electron. In our tests an imbalance of under 0.2 electron followed the gradient poorly.", "At Sc and Mg, a coarser mesh of k-points may change the gradient by up to a quarter, or by 0.04 × 10²¹ V/m² where it is small.", "The remaining notes are on the crystal's structure and ground state.", "The ground state's bands, in r²SCAN, touch or overlap only slightly, and that functional can close a real gap."]}, "run_times": {"this_property": ["r²SCAN single point with electric field gradients, 2 runs (8 atoms, spin-polarised, 800 eV cutoff): 39 s (972 k-points) and 60 s (2,048 k-points) on 16 vCPUs (AMD EPYC).", "r²SCAN single point (8 atoms, 1,152 k-points, spin-polarised): 22 s on 16 vCPUs (AMD EPYC).", "Together these used 32 vCPU-minutes."]}}